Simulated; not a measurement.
{"formula": "CaAu6Al3", "space_group": "P1", "property": "electric field gradients and quadrupole couplings", "method": {"name": "r²SCAN", "program": "dft", "known_error": "These runs use's own PAW data, which differ from the ground state's."}, "notes": ["The gradients are for atoms at rest. Vzz is the tensor's principal value of largest size. A coupling is the size of eQVzz/h, for the isotope's tabulated quadrupole moment Q (Stone, IAEA, INDC(NDS)-0833, 2021). A site's number counts its element's sites in the structure's order.", "Spin–orbit coupling is left out, which can move the gradients at and beside Au. In our tests it moved some heavy elements' by next to nothing, and Bi's in Bi₂Se₃ by over half."], "caution": "Some of these results are doubtful; see the notes after them.", "structure": {"cell": {"a": 6.136, "b": 6.138, "c": 6.107, "alpha": 106.02, "beta": 104.05, "gamma": 110.28}, "sites": [["Ca", "1a", 0, 0, 0], ["Au", "1a", 0.0323, 0.1431, 0.5341], ["Au", "1a", 0.4464, 0.6783, 0.6825], ["Au", "1a", 0.4842, 0.3488, 0.9517], ["Au", "1a", 0.5269, 0.0033, 0.1726], ["Au", "1a", 0.7646, 0.4338, 0.6397], ["Au", "1a", 0.975, 0.4988, 0.2759], ["Al", "1a", 0.1832, 0.5547, 0.9724], ["Al", "1a", 0.3527, 0.9738, 0.5126], ["Al", "1a", 0.6689, 0.7064, 0.379]], "relaxed_in": "r²SCAN", "starting_structure": "a calculated one from the Alexandria database"}, "values": {"sites": {"Ca": {"Vzz_1e21_V_per_m2": 1.22, "asymmetry": 0.84, "isotope": "43Ca", "quadrupole_coupling_size_MHz": 1.21, "highest_NQR_line_MHz": 0.239}, "Au1": {"Vzz_1e21_V_per_m2": 23.7, "asymmetry": 0.17, "Vzz_axis": "at 72° to its shortest bond (to Al)", "isotope": "197Au", "quadrupole_coupling_size_MHz": 313, "highest_NQR_line_MHz": 157}, "Au2": {"Vzz_1e21_V_per_m2": 9.15, "asymmetry": 0.55, "Vzz_axis": "at 71° to its shortest bond (to Al)", "isotope": "197Au", "quadrupole_coupling_size_MHz": 121, "highest_NQR_line_MHz": 63.5}, "Au3": {"Vzz_1e21_V_per_m2": -11.2, "asymmetry": 0.9, "Vzz_axis": "at 41° to its shortest bond (to Al)", "isotope": "197Au", "quadrupole_coupling_size_MHz": 149, "highest_NQR_line_MHz": 83.7}, "Au4": {"Vzz_1e21_V_per_m2": 8.89, "asymmetry": 0.12, "Vzz_axis": "at 87° to its shortest bond (to Al)", "isotope": "197Au", "quadrupole_coupling_size_MHz": 118, "highest_NQR_line_MHz": 58.9}, "Au5": {"Vzz_1e21_V_per_m2": -10.1, "asymmetry": 0.45, "Vzz_axis": "towards a neighbouring Au", "isotope": "197Au", "quadrupole_coupling_size_MHz": 134, "highest_NQR_line_MHz": 69.3}, "Au6": {"Vzz_1e21_V_per_m2": 17.3, "asymmetry": 0.36, "Vzz_axis": "at 79° to its shortest bond (to Al)", "isotope": "197Au", "quadrupole_coupling_size_MHz": 229, "highest_NQR_line_MHz": 117}, "Al1": {"Vzz_1e21_V_per_m2": -1.22, "asymmetry": 0.42, "isotope": "27Al", "quadrupole_coupling_size_MHz": 4.34, "highest_NQR_line_MHz": 1.26}, "Al2": {"Vzz_1e21_V_per_m2": 1.5, "asymmetry": 0.99, "isotope": "27Al", "quadrupole_coupling_size_MHz": 5.3, "highest_NQR_line_MHz": 1.41}, "Al3": {"Vzz_1e21_V_per_m2": 1.58, "asymmetry": 0.46, "isotope": "27Al", "quadrupole_coupling_size_MHz": 5.62, "highest_NQR_line_MHz": 1.62}}}, "ground_state": {"method": "r²SCAN", "program": "dft", "energy_above_hull_meV_per_atom": 84, "magnetic_order": "none"}, "notes_on_the_results": {"notes": ["By Löwdin's projections in the DFT code, Au1's d orbitals hold 9.65 electrons, and dxy + dx²−y² − (dxz + dyz)/2 − dz² is −0.04, with z along the axis of Vzz; Au3's d orbitals hold 9.65 electrons, and dxy + dx²−y² − (dxz + dyz)/2 − dz² is +0.03, with z along the axis of Vzz; Au6's d orbitals hold 9.67 electrons, and dxy + dx²−y² − (dxz + dyz)/2 − dz² is −0.01, with z along the axis of Vzz. These counts move charge from anions to cations, so they compare only between sites with like neighbours, and to about 0.03 electron. A positive imbalance makes Vzz more positive, but uneven p orbitals, which aren't counted, often outweigh it.", "The gradient at Au1, Au2, Au3, Au4, Au5 and Au6 is less sure than the known error says. Those of linear gold(I) were 11 to 38% too small, and those of square-planar gold(III) up to 1.9 mm/s off, most of all where the measured one is near zero.", "At Ca, Al1, Al2 and Al3, a coarser mesh of k-points may change the gradient by up to a quarter, or by 0.04 × 10²¹ V/m² where it is small.", "Where the asymmetry is near 1, Vzz's sign and axis say little."]}, "run_times": {"this_property": ["r²SCAN single point with electric field gradients (10 atoms, 2,352 k-points): 2.4 min on 16 vCPUs (Intel Xeon).", "r²SCAN single point with electric field gradients on a coarser k-mesh as a check (10 atoms, 1,089 k-points): 4.2 min on 16 vCPUs (Intel Xeon).", "r²SCAN single point (10 atoms, 504 k-points): 41 s on 16 vCPUs (AMD EPYC).", "Together these used 1.9 vCPU-hours."]}}